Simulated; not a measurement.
{"material": "amorphous SiO₂/largely crystalline HfO₂ with an oxide layer of 50% Pb and 50% Ti", "family": "dipole layers between amorphous silica and largely crystalline hafnia", "design": {"dopant": "Ti", "codopant": "Pb", "share": 50}, "added_cations_1e14_per_cm2": {"Pb": 3.63, "Ti": 3.63}, "method": "Learned potentials made this structure. NEP89 quenched the two films, and PET-MAD relaxed them, and then, with every mass set to 25 u, melted the middle of the stack at 5000 K, held it at 3200 K for 4.5 ps, cooled it to 1400 K in 9 ps and then to 100 K, and relaxed it. r²SCAN at 500 eV (PAW, Γ point, dipole correction) then relaxed it for up to 12 steps, towards 0.12 eV/Å. Atoms tagged 0 stayed where the potentials put them, and those tagged 2 moved as one body. The undoped stacks' and crystalline oxides' values were calculated beforehand in the DFT code, with the same PAW files. A threshold shift is the vacuum step of a blank, which is the same stack with a layer of HfO₂, less this stack's.", "check_against_measurements": "This method missed its check: for six elements, differences between mean shifts were 0.32 V off, where 0.25 was allowed and predicting no change gives 0.44. That supports a large change's direction, and not its size. The other quantities are unchecked. No measured shift was compared for Pb. Measured with Ti alone, in other stacks: about +0.25 V for 1 nm of its oxide (Maeng et al., Applied Physics Letters 96, 082905, 2010).", "limits": "There is no silicon channel, gate metal or fixed charge, and the layer was put at the interface by hand. The potentials have no explicit long-range electrostatics. PET-MAD's energies favour large dipoles more than r²SCAN's do, so it probably exaggerates differences between layers. The slab's free faces can set its gap. The melt's height is fixed by an assumed volume for each oxide, which the added thickness mostly repeats.", "note": "This is one small glass. Its step scatters from glass to glass by 0.6 to 1.2 V, depending on the layer, so only the mean of many is a prediction. A state's shares are as the DFT code divides it among the atoms, and another division would give other shares.", "zero_of_the_shifts": "The blank only adds HfO₂ to HfO₂, which should shift nothing, yet its vacuum step lies 0.26 ± 0.05 V from that of the stack with no layer, for an unknown cause. So the zero of these shifts is unsure by about that much, and those from the blank were mostly more negative than the measured ones.", "threshold_shift_of_all_cells_V": {"mean": -0.456, "standard_error": 0.061, "cells": 127, "mean_from_the_stack_with_no_layer": -0.196}, "r2SCAN": {"vacuum_step_hafnia_less_silica_eV": -0.394, "slab_gap_eV": 3.482, "highest_filled_state_shares": {"Si": 0.0, "O": 0.94, "Hf": 0.05, "Pb": 0.0, "Ti": 0.0}, "lowest_empty_state_shares": {"Si": 0.01, "O": 0.23, "Hf": 0.04, "Pb": 0.01, "Ti": 0.72}, "threshold_shift_V": -1.207, "largest_force_left_eV_per_angstrom": 0.11, "dopants": {"Pb": {"effective_coordination_number": 3.46, "oxygen_bond_angstrom": 2.363, "share_of_its_oxygens_on_Si": 0.09, "share_of_its_oxygens_on_Hf": 0.73}, "Ti": {"effective_coordination_number": 4.09, "oxygen_bond_angstrom": 1.856, "share_of_its_oxygens_on_Si": 0.06, "share_of_its_oxygens_on_Hf": 0.75}}, "Si_O_Si_bridges": 47, "oxygens_on_one_Si": 2, "O_O_bonds": 0}, "structure_from_the_learned_potentials": {"cell_angstrom": [10.5, 10.5, 29.0], "elements": "Si Si Si Si O Si O O O O O O O O Si O Si O O O O Si Si O Si O Si Si O Si O Si O O Si O O Si Si O Si O O O Si O Si O O O O O O O O Si O O O Si O O O O O O Si O O O Si O O O O Hf Hf Hf O O Hf O Hf O Hf O O Hf O O Hf Hf O O Hf Hf O O Hf Hf O O O O Hf O O Hf O Hf O O Hf O O O O O O O Hf O O O O Hf Hf O O O O O Hf Hf O O O O O O O O Hf Hf O O O Pb O O O O Pb Ti O Pb Pb O Ti O Ti Ti O O", "tags": "10110101010010101001100110010000001010010001110011011111001011010101111012222222211112211112212111111122111221212121221211121121221112221212222211111111111111111111", "positions_angstrom": [[3.84, 0.27, 11.424], [0.029, 0.477, 6.127], [4.377, 3.093, 11.634], [1.36, 0.969, 9.729], [0.359, 4.674, 5.488], [9.399, 2.494, 10.895], [9.82, 3.483, 7.51], [8.782, 1.218, 11.693], [0.684, 6.24, 7.698], [7.224, 9.631, 12.338], [0.181, 1.954, 5.476], [3.672, 9.9, 7.78], [10.299, 7.547, 9.879], [10.15, 7.222, 5.499], [4.711, 3.841, 9.421], [7.643, 7.976, 5.577], [10.32, 6.145, 9.042], [6.54, 6.491, 7.375], [8.519, 3.264, 5.207], [4.735, 10.401, 10.11], [1.475, 8.057, 11.996], [5.299, 6.483, 8.387], [2.772, 0.63, 7.178], [4.181, 4.209, 12.798], [8.444, 10.111, 11.434], [7.267, 3.893, 7.43], [9.726, 9.904, 8.648], [3.074, 5.433, 12.915], [4.418, 3.445, 7.879], [9.18, 8.419, 6.004], [9.658, 9.838, 5.328], [4.358, 3.107, 6.308], [4.987, 6.878, 5.296], [2.139, 1.494, 8.406], [0.249, 4.948, 11.677], [1.559, 10.446, 6.336], [3.734, 9.386, 12.304], [0.732, 6.16, 6.068], [6.57, 6.749, 5.787], [5.331, 8.035, 8.914], [3.713, 6.039, 5.959], [9.44, 8.628, 7.623], [3.912, 6.239, 7.563], [5.664, 3.109, 10.58], [4.228, 9.187, 9.13], [3.655, 6.667, 11.986], [8.556, 4.02, 8.384], [9.779, 0.637, 7.572], [4.344, 1.576, 12.249], [9.776, 3.68, 11.964], [2.232, 6.563, 5.566], [0.277, 2.047, 10.184], [5.32, 5.352, 9.508], [9.644, 9.071, 11.967], [8.446, 3.136, 9.738], [10.477, 7.793, 11.477], [7.074, 5.351, 5.136], [8.817, 5.601, 8.707], [5.086, 1.066, 17.97], [9.993, 3.36, 5.899], [0.502, 5.084, 10.073], [2.344, 0.669, 10.964], [3.708, 4.437, 5.611], [0.658, 10.029, 9.405], [3.584, 1.677, 6.219], [1.673, 4.802, 12.39], [7.146, 3.866, 5.805], [3.378, 3.542, 10.368], [3.071, 8.388, 9.971], [8.547, 9.99, 9.777], [3.02, 8.091, 11.562], [5.812, 2.971, 5.575], [2.117, 2.709, 17.953], [0.75, 6.676, 23.811], [7.753, 6.676, 23.804], [4.253, 0.057, 22.333], [6.002, 2.722, 23.434], [7.752, 0.059, 22.335], [6.002, 4.192, 22.041], [9.504, 6.721, 21.848], [9.501, 2.722, 23.44], [3.64, 0.397, 15.521], [4.283, 9.709, 18.46], [7.701, 0.376, 20.036], [0.68, 9.662, 18.157], [6.004, 6.72, 21.848], [9.503, 4.193, 22.05], [3.62, 1.949, 16.648], [5.922, 3.612, 18.235], [4.37, 5.703, 20.26], [7.887, 9.699, 18.391], [7.753, 5.307, 22.33], [7.748, 3.87, 23.861], [0.791, 5.547, 20.157], [0.753, 5.309, 22.336], [7.847, 4.461, 18.485], [4.293, 0.291, 20.232], [7.592, 0.109, 16.574], [0.811, 4.291, 18.451], [2.387, 1.677, 19.764], [6.231, 8.153, 15.266], [4.003, 2.855, 20.031], [2.499, 1.473, 21.851], [2.501, 9.445, 22.05], [9.453, 1.833, 19.781], [0.708, 0.299, 20.146], [9.586, 0.534, 18.218], [0.75, 0.06, 22.336], [6.004, 1.47, 21.85], [6.047, 7.065, 19.773], [2.498, 6.724, 21.852], [0.636, 10.473, 16.227], [4.252, 5.308, 22.332], [7.688, 2.915, 19.869], [4.254, 6.674, 23.806], [7.758, 5.63, 20.185], [9.501, 9.444, 22.044], [4.253, 3.867, 23.859], [2.513, 0.146, 18.216], [6.003, 9.442, 22.044], [5.71, 2.039, 19.731], [7.834, 8.161, 19.949], [6.405, 6.225, 17.985], [0.752, 1.427, 23.811], [2.876, 3.619, 15.685], [9.596, 7.126, 19.776], [2.502, 2.721, 23.436], [9.425, 8.412, 17.99], [7.751, 9.118, 23.861], [0.749, 9.119, 23.862], [0.964, 8.058, 19.562], [1.185, 7.987, 16.837], [2.651, 6.679, 19.746], [2.501, 7.972, 23.438], [4.253, 9.116, 23.86], [0.752, 3.87, 23.864], [0.727, 5.252, 16.354], [7.752, 1.427, 23.81], [3.908, 8.36, 16.869], [4.251, 1.425, 23.805], [2.502, 4.194, 22.047], [9.502, 1.473, 21.854], [6.003, 7.97, 23.434], [9.501, 7.971, 23.434], [0.724, 2.902, 20.035], [9.53, 3.241, 18.14], [9.555, 5.838, 18.204], [2.112, 9.217, 15.067], [10.021, 6.357, 12.15], [4.128, 8.105, 19.68], [2.767, 6.062, 14.361], [4.683, 5.698, 16.13], [7.659, 7.502, 13.618], [5.841, 4.205, 16.494], [2.518, 5.534, 18.086], [9.449, 1.424, 16.056], [6.023, 0.228, 14.901], [7.571, 4.425, 16.372], [2.632, 5.284, 16.061], [5.318, 2.64, 15.733], [5.423, 7.393, 16.655], [10.233, 6.908, 16.6], [6.096, 8.738, 18.142], [9.341, 7.357, 15.187]]}, "structure_after_r2SCAN": {"cell_angstrom": [10.5, 10.5, 29.0], "elements": "Si Si Si Si O Si O O O O O O O O Si O Si O O O O Si Si O Si O Si Si O Si O Si O O Si O O Si Si O Si O O O Si O Si O O O O O O O O Si O O O Si O O O O O O Si O O O Si O O O O Hf Hf Hf O O Hf O Hf O Hf O O Hf O O Hf Hf O O Hf Hf O O Hf Hf O O O O Hf O O Hf O Hf O O Hf O O O O O O O Hf O O O O Hf Hf O O O O O Hf Hf O O O O O O O O Hf Hf O O O Pb O O O O Pb Ti O Pb Pb O Ti O Ti Ti O O", "tags": "10110101010010101001100110010000001010010001110011011111001011010101111012222222211112211112212111111122111221212121221211121121221112221212222211111111111111111111", "positions_angstrom": [[3.849, 0.264, 11.406], [0.029, 0.477, 6.127], [4.384, 3.091, 11.619], [1.359, 0.97, 9.73], [0.359, 4.674, 5.488], [9.397, 2.494, 10.885], [9.82, 3.483, 7.51], [8.778, 1.216, 11.67], [0.684, 6.24, 7.698], [7.187, 9.64, 12.271], [0.181, 1.954, 5.476], [3.672, 9.9, 7.78], [10.284, 7.55, 9.867], [10.15, 7.222, 5.499], [4.717, 3.84, 9.416], [7.643, 7.976, 5.577], [10.319, 6.146, 9.042], [6.54, 6.491, 7.375], [8.519, 3.264, 5.207], [4.745, 10.408, 10.092], [1.467, 8.083, 11.955], [5.299, 6.483, 8.387], [2.772, 0.63, 7.178], [4.2, 4.236, 12.756], [8.428, 10.117, 11.405], [7.267, 3.893, 7.43], [9.726, 9.904, 8.648], [3.07, 5.448, 12.833], [4.418, 3.445, 7.879], [9.18, 8.419, 6.004], [9.658, 9.838, 5.328], [4.358, 3.107, 6.308], [4.987, 6.878, 5.296], [2.139, 1.494, 8.406], [0.249, 4.944, 11.667], [1.559, 10.446, 6.336], [3.747, 9.364, 12.257], [0.732, 6.16, 6.068], [6.57, 6.749, 5.787], [5.332, 8.032, 8.919], [3.713, 6.039, 5.959], [9.44, 8.628, 7.623], [3.912, 6.239, 7.563], [5.67, 3.098, 10.564], [4.232, 9.191, 9.122], [3.623, 6.636, 11.83], [8.556, 4.02, 8.384], [9.779, 0.637, 7.572], [4.346, 1.575, 12.23], [9.766, 3.683, 11.945], [2.232, 6.563, 5.566], [0.278, 2.049, 10.181], [5.339, 5.344, 9.496], [9.622, 9.072, 11.936], [8.442, 3.125, 9.726], [10.468, 7.795, 11.466], [7.074, 5.351, 5.136], [8.817, 5.601, 8.707], [5.049, 1.167, 17.757], [9.993, 3.36, 5.899], [0.499, 5.082, 10.062], [2.353, 0.671, 10.954], [3.708, 4.437, 5.611], [0.654, 10.034, 9.402], [3.584, 1.677, 6.219], [1.677, 4.754, 12.359], [7.146, 3.866, 5.805], [3.383, 3.542, 10.354], [3.044, 8.416, 9.923], [8.535, 9.998, 9.751], [3.005, 8.089, 11.508], [5.812, 2.971, 5.575], [2.111, 2.791, 17.756], [0.728, 6.774, 23.607], [7.731, 6.773, 23.6], [4.231, 0.154, 22.13], [5.98, 2.819, 23.23], [7.73, 0.156, 22.131], [5.98, 4.29, 21.838], [9.483, 6.818, 21.645], [9.48, 2.818, 23.237], [3.611, 0.484, 15.334], [4.252, 9.807, 18.255], [7.651, 0.479, 19.836], [0.643, 9.75, 17.984], [5.982, 6.817, 21.644], [9.481, 4.29, 21.846], [3.613, 2.042, 16.441], [5.901, 3.698, 18.026], [4.346, 5.808, 20.05], [7.858, 9.772, 18.21], [7.731, 5.404, 22.127], [7.726, 3.966, 23.658], [0.759, 5.628, 19.956], [0.731, 5.406, 22.133], [7.817, 4.551, 18.282], [4.294, 0.374, 20.026], [7.566, 0.164, 16.384], [0.785, 4.364, 18.26], [2.371, 1.765, 19.562], [6.212, 8.23, 15.078], [3.991, 2.933, 19.842], [2.477, 1.57, 21.648], [2.479, 9.542, 21.846], [9.423, 1.926, 19.586], [0.684, 0.394, 19.944], [9.54, 0.604, 18.044], [0.728, 0.156, 22.133], [5.982, 1.567, 21.647], [6.0, 7.17, 19.581], [2.477, 6.821, 21.649], [0.606, 10.553, 16.069], [4.23, 5.405, 22.129], [7.669, 3.018, 19.673], [4.232, 6.771, 23.603], [7.744, 5.729, 19.974], [9.479, 9.541, 21.841], [4.231, 3.964, 23.656], [2.478, 0.214, 18.028], [5.981, 9.539, 21.84], [5.696, 2.121, 19.534], [7.8, 8.26, 19.755], [6.386, 6.331, 17.802], [0.73, 1.524, 23.608], [2.895, 3.747, 15.506], [9.551, 7.201, 19.574], [2.48, 2.818, 23.233], [9.393, 8.481, 17.795], [7.729, 9.215, 23.658], [0.727, 9.216, 23.658], [0.924, 8.139, 19.369], [1.161, 8.045, 16.652], [2.614, 6.774, 19.557], [2.479, 8.069, 23.234], [4.231, 9.213, 23.657], [0.73, 3.967, 23.66], [0.703, 5.327, 16.147], [7.73, 1.524, 23.607], [3.883, 8.453, 16.656], [4.23, 1.522, 23.602], [2.48, 4.291, 21.844], [9.48, 1.57, 21.651], [5.981, 8.067, 23.23], [9.479, 8.068, 23.231], [0.703, 2.989, 19.831], [9.503, 3.313, 17.931], [9.536, 5.907, 18.0], [2.085, 9.299, 14.902], [10.037, 6.356, 12.138], [4.073, 8.202, 19.467], [2.758, 6.198, 14.213], [4.66, 5.792, 15.963], [7.604, 7.496, 13.488], [5.81, 4.283, 16.287], [2.485, 5.614, 17.904], [9.409, 1.5, 15.88], [6.02, 0.273, 14.713], [7.537, 4.536, 16.169], [2.605, 5.399, 15.911], [5.322, 2.709, 15.527], [5.397, 7.478, 16.474], [10.205, 6.981, 16.414], [6.058, 8.831, 17.954], [9.292, 7.439, 15.005]]}, "run_times": ["melt and quench of 2 cells with the learned potential PET-MAD, 64 runs (164 atoms): 3,334 to 6,077 s each on 4 vCPUs (AMD EPYC).", "r²SCAN relaxation, 127 runs (164 atoms): 115 to 1,108 s each on 16 vCPUs (AMD EPYC, Intel Xeon).", "HSE06 single point, 4 runs (164 atoms): 477 to 693 s each on 16 vCPUs (AMD EPYC)."]}